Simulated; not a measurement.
{"formula": "Ba3ScTe2O9", "space_group": "P-3m1", "property": "relaxed structure and formation energy", "method": {"name": "r²SCAN", "program": "dft", "known_error": "On oxides and halides in our tests, it missed measured formation enthalpies by 0.07 eV per atom and volumes by 1% on average. Its competing phases and elements may have used any of our builds. Put on one zero, their energies agreed within 0.13 meV per atom in nine of ten, but about one magnetic run in fifty ended in another state."}, "notes": ["A learned potential took the relaxation's first steps, and DFT finished it. No distortion of lower symmetry was looked for, except any that an order of spins or orbitals brings, so the crystal may be unstable against one.", "The values with spin–orbit coupling rest on a further run, with no atom moved. All the others leave it out.", "The hull is built from a list of measured and predicted phases of these elements, in the same method. Most of those were relaxed by a learned potential and then loosely by DFT, which in a few left the potential's cell as it was.", "In our tests the cohesive energies of 22 transition metals missed by 0.4 eV per atom on average, and a compound carries its elements' errors in proportion.", "The states at the Fermi level are averaged over about 0.1 eV.", "A label such as Ba1 counts that element's sites, in the structure's order.", "The formation energy is relative to bcc Ba, hcp Sc (ferromagnetic in r²SCAN, unlike the real metal; the moments lower that metal by about 40 meV per Sc atom), trigonal Te and O₂ molecules.", "Our list of phases has no other structure of this formula, so none was compared."], "caution": "Some of these results are doubtful; see the notes after them.", "values": {"formation_energy_eV_per_atom": -2.421, "energy_above_hull_meV_per_atom": 116, "cohesive_energy_eV_per_atom": 5.1, "band_gap_eV": 0.0, "states_at_fermi_level_per_eV_per_atom": 0.12, "unenhanced_sommerfeld_coefficient_mJ_per_K2_per_mol_of_atoms": 0.28, "density_g_per_cm3": 6.34, "volume_Å3_per_atom": 14.94, "magnetic_order": "none", "formation_energy_with_spin_orbit_eV_per_atom": -2.412, "band_gap_with_spin_orbit_eV": 0.0, "states_at_fermi_level_with_spin_orbit_per_eV_per_atom": 0.12, "dimensions_of_bonding": 3, "is_polar": false, "nearest_neighbours_Å": {"Te–O": 2.05, "Sc–O": 2.12, "Ba–O": 2.96}, "neighbours": {"Ba1": "12 O (6 at 2.97 and 6 at 3.02 Å) [BaO₁₂ cuboctahedron]", "Ba2": "12 O (3 at 2.96, 3 at 2.97 and 6 at 2.98 Å) [BaO₁₂ cuboctahedron]", "Sc": "6 O at 2.12 Å [ScO₆ octahedron]", "Te": "6 O (3 at 2.05 and 3 at 2.16 Å) [TeO₆ octahedron]", "O1": "2 Te at 2.16 Å (180° apart) and 4 Ba (2 at 2.96 and 2 at 2.97 Å)", "O2": "1 Te at 2.05 Å, 1 Sc at 2.12 Å (Te–O–Sc 180°) and 4 Ba (1 at 2.97, 2 at 2.98 and 1 at 3.02 Å)"}, "shortest_distances_of_other_pairs_Å": {"Ba–Sc": 3.66}, "lowest_mixture_of_other_formulas": [{"formula": "BaTeO3", "space_group": "P2_1/m", "share_of_atoms": 0.5, "formation_energy_eV_per_atom": -2.097, "structure_is_from": "the Materials Project"}, {"formula": "Ba3Sc2TeO9", "space_group": "P6_3mc", "share_of_atoms": 0.5, "formation_energy_eV_per_atom": -2.978, "structure_is_by_analogy": true}], "energy_above_that_mixture_meV_per_atom": 116}, "structure": {"cell": {"a": 5.949, "c": 7.311}, "sites": [["Ba", "1a", 0, 0, 0], ["Ba", "2d", "1/3", "2/3", 0.3289], ["Sc", "1b", 0, 0, 0.5], ["Te", "2d", "1/3", "2/3", 0.8217], ["O", "3e", 0.5, 0, 0], ["O", "6i", 0.1696, 0.8304, 0.6631]], "relaxed_in": "r²SCAN", "before_relaxation": {"source": "a calculated one from the Alexandria database", "space_group": "P-3m1", "cell": {"a": 6.007, "c": 7.376}, "sites": [["Ba", "1a", 0, 0, 0], ["Ba", "2d", "1/3", "2/3", 0.3303], ["Sc", "1b", 0, 0, 0.5], ["Te", "2d", "1/3", "2/3", 0.8229], ["O", "3e", 0.5, 0, 0], ["O", "6i", 0.1691, 0.8309, 0.6638]]}}, "notes_on_the_results": {"notes": ["Through its 12 O, Ba1 shares faces with 6 Ba, 2 Sc and 6 Te, and corners with 12 Ba. Through its 12 O, Ba2 shares faces with 6 Ba, 3 Sc and 5 Te, and corners with 12 Ba. Through its 6 O, Sc shares faces with 8 Ba, and corners with 6 Te. Through its 6 O, Te shares faces with 8 Ba, and corners with 3 Sc and 3 Te (Te–O–Te 180°).", "No lower state came from starting with parallel spins.", "Its Fermi level lies about 1.2 eV below a gap of about 0.8 eV, with 1 hole between them for every 15 atoms.", "By the formula's charges, its Te has a partly filled s shell, so in the real crystal those ions may split into two valences and open a gap. In our tests BaBiO₃, SrBiO₃ and BiO₂ were metals with one Bi site, but had gaps in lower forms with two."]}, "run_times": {"relaxation_and_ground_state": ["The learned potential PET-MAD, first guess at the structure, which DFT may not use (15 atoms): 18 s on 4 vCPUs (AMD EPYC).", "r²SCAN single point, 4 runs (15 atoms): from 14 s to 25 s (both of those: 100 k-points, spin-polarised, light settings) on 4 vCPUs (Intel Xeon), summing to 73 s.", "r²SCAN single point (15 atoms, 525 k-points): 7 s on 16 vCPUs (AMD EPYC).", "r²SCAN relaxation (15 atoms, 240 k-points, 5 steps): 14 s on 16 vCPUs (Intel Xeon).", "r²SCAN single point with band energies (15 atoms, 288 k-points, bands at 117 k-points): 7 s on 16 vCPUs (AMD EPYC).", "r²SCAN single point with density of states (15 atoms, 100 k-points, 800-point k-mesh for the density of states): 9 s on 16 vCPUs (AMD EPYC).", "r²SCAN+SOC single point with density of states (15 atoms, 100 k-points, 800-point k-mesh for the density of states): 24 s on 16 vCPUs (AMD EPYC).", "Together these used 22 vCPU-minutes."]}}